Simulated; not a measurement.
{"formula": "MoOF", "space_group": "P3m1", "property": "relaxed structure and formation energy", "method": {"name": "r²SCAN+U+rVV10 (U = 2.7 eV on Mo)", "program": "our DFT code", "known_error": "On oxides and halides with a U in our tests, it missed measured formation enthalpies by 0.03 eV per atom and volumes by 2% on average; but in 131 F-rich crystals, r²SCAN+rVV10, mostly without a U, made every volume smaller than the measured one, by 6% on average. Its competing phases and elements may have used one too. Put on one zero, their energies agreed within 0.13 meV per atom in nine of ten, but about one magnetic run in fifty ended in another state."}, "notes": ["A learned potential took the relaxation's first steps, and DFT finished it. No distortion of lower symmetry was looked for, except any that an order of spins or orbitals brings, so the crystal may be unstable against one.", "The hull is built from a list of measured and predicted phases of these elements, in the same method. Most of those were relaxed by a learned potential and then loosely by DFT, which in a few left the potential's cell as it was.", "The energies of the metals with a U, and of O₂, F₂ and Cl₂, each have a shift that is fitted to measured formation enthalpies.", "In our tests on fluorides of Cr and Co, the method favoured the metal's higher valence by about 0.2 eV per metal atom, which bears on the energy above the hull.", "The formation energy is relative to Mo's fitted energy, O₂'s fitted energy and F₂'s fitted energy.", "In r²SCAN+U, our DFT code puts Mo₂O₃, of which our lists have no measured sample, 0.2 eV per Mo below a mixture of Mo and MoO₂, with the metal at its fitted energy. VASP, whose U acts on other orbitals, puts it 0.1 eV above. So the energy of a reaction in which trivalent Mo changes its valence is unsure by a few tenths of an eV per Mo, which can bear on the energy above the hull.", "Its gap is called direct or indirect in the zone of the magnetic cell, which is twice as large as the crystal's primitive cell and folds its bands.", "r²SCAN+U+rVV10 can choose the wrong magnetic order, or give one to a crystal that really has none."], "caution": "Some of these results are doubtful; see the notes after them.", "structure": {"cell": {"a": 3.326, "c": 3.976}, "sites": [["Mo", "1a", 0, 0, 0], ["O", "1b", "1/3", "2/3", 0.1972], ["F", "1c", "2/3", "1/3", 0.7397]], "relaxed_in": "r²SCAN+U+rVV10 (U = 2.7 eV on Mo)", "before_relaxation": {"source": "a calculated one from the Alexandria database", "space_group": "P3m1", "cell": {"a": 3.382, "c": 4.324}, "sites": [["Mo", "1a", 0, 0, 0], ["O", "1b", "1/3", "2/3", 0.1861], ["F", "1c", "2/3", "1/3", 0.7512]]}}, "values": {"formation_energy_eV_per_atom": -2.133, "energy_above_hull_meV_per_atom": 191, "band_gap_eV": 3.15, "gap_is_direct": false, "least_direct_gap_eV": 3.41, "density_g_per_cm3": 5.71, "volume_Å3_per_atom": 12.69, "magnetic_order": "antiferromagnetic", "kind_of_order_is_decided_in_this_method": true, "net_moment_μB_per_formula_unit": 0.0, "dimensions_of_bonding": 2, "is_polar": true, "nearest_neighbours_Å": {"Mo–O": 2.07, "Mo–F": 2.18}, "neighbours": {"Mo": "3 O at 2.07 Å and 3 F at 2.18 Å", "O": "3 Mo at 2.07 Å", "F": "3 Mo at 2.18 Å"}, "shortest_distances_of_other_pairs_Å": {"Mo–Mo": 3.33}, "lowest_mixture_of_other_formulas": [{"formula": "Mo2O3", "space_group": "R-3c", "share_of_atoms": 0.556, "formation_energy_eV_per_atom": -1.948, "structure_is_from": "OQMD"}, {"formula": "MoF3", "space_group": "R-3c", "share_of_atoms": 0.444, "formation_energy_eV_per_atom": -2.793, "structure_is_from": "the Materials Project"}], "energy_above_that_mixture_meV_per_atom": 191}, "notes_on_the_results": {"notes": ["Through its 3 O and 3 F, Mo shares edges with 6 Mo.", "The strongest bonds, judged by their lengths, form layers, and the shortest contact between those is O–F at 2.89 Å.", "Another structure of this formula, one built by analogy with a form of CrOF, in space group P2_1/c, lies 119 meV per atom below the crystal. That structure has a formation energy of −2.251 eV per atom and 12.7 Å³ per atom, and is listed with 12 atoms in its primitive cell. On its own mesh of k-points, that structure's gap is 3.0 eV in r²SCAN+U+rVV10 (a full calculation may find another magnetic order, and a gap that differs by about 1 eV).", "Occupations of the d shells' natural orbitals, out of 1 for each spin, with U = 2.7 eV on Mo: Mo, majority 0.99 × 2, 0.97, 0.29 × 2 and minority 0.23 × 2, 0.09 × 3.", "A U works against bonds between atoms of Mo or W, and favours moments in their place. In our tests the U stretched the Mo–Mo pairs of four halides 0.6 to 0.7 Å beyond their measured lengths, which r²SCAN alone missed by 0.2 to 0.3. It stretched two other crystals' by 0.2, and left several as they were. In this crystal, atoms of Mo or W have moments, and their polyhedra share edges or faces. Not all such neighbours really bond. But if these do, their moments, their couplings and the gap may be false, and a form with shorter bonds may be more stable. An oxide may also seem much more stable than it is: of 36 with such moments, the U lowered the energy above the hull in 28, and by over 100 meV per atom in 11.", "The gap in r²SCAN+U+rVV10 may be too narrow, but a U on Mo or W can also open a gap in a crystal that is really a metal."]}, "run_times": {"relaxation_and_ground_state": ["The learned potential PET-MAD, first guess at the structure, which DFT may not use (3 atoms): 16 s on 4 vCPUs (AMD EPYC).", "Our DFT code, r²SCAN+U+rVV10 single point, 11 runs (spin-polarised): from 5 s (3 atoms, 288 k-points) to 14 s (6 atoms, 400 k-points, light settings) on 4 vCPUs (AMD EPYC), summing to 1.7 min.", "Our DFT code, r²SCAN+U+rVV10 single point, 2 runs (6 atoms, spin-polarised, light settings): 6 s (432 k-points) and 8 s (400 k-points) on 16 vCPUs (AMD EPYC).", "Our DFT code, r²SCAN+U+rVV10 relaxation, 4 runs (spin-polarised): from 8 s (6 atoms, 144 k-points, 2 steps) to 20 s (3 atoms, 288 k-points, 9 steps) on 4 vCPUs (AMD EPYC), summing to 57 s.", "Our DFT code, r²SCAN+U+rVV10 relaxation, 2 runs (spin-polarised): 8 s (3 atoms, 1,152 k-points, 2 steps) and 11 s (6 atoms, 576 k-points, 8 steps) on 16 vCPUs (AMD EPYC).", "Our DFT code, r²SCAN+U+rVV10 single point (3 atoms, 288 k-points, light settings): 3 s on 4 vCPUs (AMD EPYC).", "Our DFT code, r²SCAN+U+rVV10 single point with band energies (6 atoms, 576 k-points, bands at 113 k-points, spin-polarised): 9 s on 16 vCPUs (AMD EPYC).", "Our DFT code, r²SCAN+U+rVV10 single point with band energies, 2 runs (6 atoms, 576 k-points, spin-polarised): 14 s (bands at 33 k-points) and 15 s (bands at 38 k-points) on 4 vCPUs (AMD EPYC).", "Together these used 25 vCPU-minutes."]}}